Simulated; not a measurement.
{"formula": "NbOICl2", "space_group": "C2", "property": "band gap", "method": {"name": "HSE06, without phonons or spin–orbit coupling, but for the values that name the coupling", "program": "dft", "known_error": "In our tests on 25 oxides of early transition metals to which it gave 2 to 4 eV, HSE06 missed the measured gap, mostly an edge of absorption, by 0.4 eV on average, and was usually too wide."}, "notes": ["HSE06's band edges were sought on its k-mesh, at points where the ground state's bands lie at or near their edges, and where its own levels pointed to a narrower gap. So a place that symmetry doesn't fix is usually taken from those bands, and is only rough.", "The change that spin–orbit coupling makes to the gap is from HSE06 made self-consistent with it.", "Coordinates of k are in the reciprocal axes of the conventional cell."], "structure": {"cell": {"a": 13.025, "b": 3.875, "c": 11.368, "beta": 116.31}, "sites": [["Nb", "4c", 0.1145, 0, 0.183], ["O", "4c", 0.1032, 0.5372, 0.1702], ["I", "4c", 0.0968, 0.0426, 0.4061], ["Cl", "4c", 0.1011, 0.0499, 0.9522], ["Cl", "4c", 0.1905, 0.5442, 0.7378]], "relaxed_in": "r²SCAN+rVV10", "starting_structure": "a calculated one from the Open Quantum Materials Database"}, "values": {"band_gap_eV": 2.03, "gap_type": "indirect, but nearly direct", "valence_top_at": "zone-boundary point k = (1, 0, 0)", "conduction_bottom_at": "near k = (1, 0.11, 0)", "least_direct_gap_eV": 2.05, "least_direct_gap_at": "zone-boundary point k = (1, 0, 0)", "band_gap_with_spin_orbit_eV": 1.92, "gap_type_with_spin_orbit": "direct, or nearly so", "least_direct_gap_with_spin_orbit_eV": 1.92}, "ground_state": {"method": "r²SCAN+rVV10", "program": "dft", "energy_above_hull_meV_per_atom": 0, "band_gap_eV": 1.47, "band_gap_with_spin_orbit_eV": 1.38, "magnetic_order": "none"}, "notes_on_the_results": {"notes": ["At their nearest, the two edges' k-points lie 0.18 Å⁻¹ apart."]}, "run_times": {"this_property": ["HSE06 single point with band energies, 2 runs (10 atoms): 8 s (24 k-points, bands at 2 k-points) and 34 s (81 k-points, bands at 5 k-points) on 16 vCPUs.", "HSE06+SOC single point with band energies (10 atoms, 24 k-points, bands at 2 k-points): 61 s on 16 vCPUs (AMD EPYC).", "Together these used 27 vCPU-minutes."]}}